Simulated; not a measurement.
{"film": "amorphous Ga–Zn oxide (Ga:Zn = 2:1)", "defect": "one added H", "series": "Added H atoms in amorphous Ga–Zn oxide (Ga:Zn = 2:1), from site to site", "method": "Plane-wave PAW DFT in our DFT code, at the one k-point (¼, ¼, ¼) and at the film's own fixed lattice. r²SCAN found the structures, with the middle of a smooth cutoff at 330 eV in the searches and then at 540 eV. HSE06, DD-PBE0 and HISS are single points at those structures, at 510 eV. DD-PBE0 has 1/ε∞ = 0.313 of exact exchange, by the film's calculated ε∞, and HISS is a double range-separated hybrid. An even number of electrons was relaxed without spin, and then tested for a lower magnetic state in r²SCAN, but in the hybrids only at saddles with a narrow gap. \"HSE06, relaxed\" is no single point, but has each structure converged again in HSE06. At each charge DFT relaxed starting structures about the site, and for a full shell that stayed there a learned potential proposed more. The lowest form at the site was taken, which needn't be the lowest in the cell. Where hops were searched, it then settled, step by step, into any lower minimum that it reaches with its electrons kept, either over less than 0.2 eV or, if that minimum is no hop away, by a way no higher than its lowest hop. Values are for the settled form unless they say otherwise. H was searched throughout one sphere, of radius 3.5 Å about an O, so its forms lie at different places. At +1 it's a hydroxyl. At −1 it was searched as H⁻ on metal, and separately as a hydroxyl beside two electrons that metals trap within 4.2 Å of the H, and a level takes the lower of those in each method unless it says otherwise. That second search mostly began by drawing two metals together as the O between them made way. It had no learned potential, hops or settling, so how fast its form arises is unknown, and charge 0 wasn't started from it. A hop moves an O or H by over 1.5 Å to another site, or changes what an H is bonded to. It keeps any trapped electrons at every minimum and saddle on its way, and in r²SCAN has a barrier back of at least 0.15 eV. Its barrier is r²SCAN's highest saddle over the start, with no zero-point energy or correction for images. Where it has several, those within 0.1 eV of that one were tested too, and some lower ones, as where its prefactor is large. Its rate adds the waiting time over any of them that lengthens the wait by a quarter or more in some method. An untested one may still be the slowest. A rate is along that one way, and counts no time in any minimum but the start. A hop's end may fall further. A single hop may be undone, so these aren't the activation energies of diffusion. Climbing-image nudged elastic bands (NEBs) ran towards the likeliest neighbouring minima. A saddle was sought at each hump, and any that converged was relaxed down both sides, until saddles, or NEBs with no hump, joined the two ends, or a few rounds had run. The lowest hops found are given, with each sort of end in turn. Rates are from harmonic transition-state theory with quantum modes and no thermal expansion, times Skodje and Truhlar's tunnelling factor for a parabolic barrier. A prefactor is one saddle's rate divided by exp(−barrier/kT), so it includes the zero-point energy, which the barrier leaves out. Every method's rate has r²SCAN's prefactor, in which any other mode within 15 cm⁻¹ of zero counts as 15. The modes are the whole cell's, at the lower cutoff. Structures and charges are r²SCAN's. In, Ga and Zn count as bonded to O within 2.65, 2.35 and 2.5 Å, and to H within 2.45, 2.2 and 2.25. A bond to O is broken or made if it passes that by 0.15 Å on both sides. Coordinates are in Å from the O, the vacant site, the H or the middle of two H.", "film's_making": "The film is modelled by 8 cubic, periodic and stoichiometric cells of 168 atoms, with no surface and no hydrogen of their own. A learned potential cooled each from a melt, at 10 K/ps from 1,900 to 700 K, at no pressure. r²SCAN relaxed the cells to zero pressure, though a cube keeps a shear stress of about 1 GPa, and aged them: it put a vacancy (neutral, and +2) or a proton at each O, or a hydride beside each metal atom, relaxed, undid that and relaxed again, and kept any form that was over 0.04 eV lower with no O–O or metal–metal bond. A wider search can still find lower ones. A sputtered or ALD film isn't made so, and its structure may differ.", "known_errors": "At 34 sites r²SCAN's search was repeated with twice the effort and another seed. Of their 50 lowest barriers, 37 stayed within 0.05 eV. The rest moved by a median of 24%, and three several-fold, mostly as the defect began in another form. At the full cutoff and with opposite finite differences, 12 hops' r²SCAN prefactors moved by 0.08 of a decade (root mean square; 20%), but the harmonic approximation itself wasn't tested. Converged again in cells eight times as large, in r²SCAN at the lower cutoff, 61 barriers moved by 0.10 eV (root mean square; 12% of their mean), and most where the defect rearranges the film widely. Nine more had saddles whose filled level lay over r²SCAN's conduction edge or within 0.3 eV of it, and at least four of those ionised. Even with their electrons kept at the defect, the nine fell by 25% on average (17% in HSE06 at those structures), and two by over 75%. At the same structures, 31 r²SCAN barriers differed in VASP by 0.05 eV (root mean square; 6%). Against the RPA at the same structures, 36 barriers of defects with H were on average 12% lower in r²SCAN, and 7 to 8% in HSE06 and DD-PBE0, while HISS's scattered by 12%. For 24 of bare vacancies, the root mean square difference was 5% in HSE06 and DD-PBE0, 10% in r²SCAN and 14% in HISS. ", "lab_check": "We found no measurement of single hops in a film, or of H⁻'s, so only H⁺'s long-range diffusion was tested. For H⁺ in crystalline In₂O₃, HSE06's diffusivity at 450 °C was 6 times the measured one, within our bar of 30 times, but its activation energy was 44% (0.21 eV) too high, which misses our bar of 25%. In amorphous InGaZnO₄, HSE06's diffusivity (a geometric mean of eight cells) was off from four measured ones by a factor of 12 (from the logarithms' root mean square), within the bar of 30, being about 12 times too low at 100 °C and 19 times too high at 400. Its activation energy was 54% (0.44 eV) over the slope through those four, which misses the bar of 25%, and the other methods' were 46 to 68% over. The search was widened after the first comparison, in which HSE06 had a factor of 14 and 61%. The four are from one study, by way of a later paper's figure, of films rich in H whose ratio we took to be 1:1:1, and don't lie on one line: deuterium's slope up to 200 °C is 0.89 eV, and H's from 300 °C is 1.29. In crystalline ZnO, where we set no bar as measured slopes disagree, HSE06's diffusivity at 300 °C was about 85 times two measured ones, which traps may lower. Models of films' anneals and transistors' drift that were built on like calculations have missed their tests against measurements.", "cell": {"atoms": "Ga48 Zn24 O96", "side_Å": 12.69, "film's_density_g/cm³": 5.08}, "site": "cell 3, site 103, an O that was chosen at random, apart from its cell's others", "charges": [{"charge": "+1", "start": {"hydrogen_is": "a hydroxyl", "hydrogen": [{"nearest_O_Å": 0.993, "next_O_Å": 1.68, "between_those_O_Å": 2.62, "nearest_O's_metals": "Ga at 1.84 Å (4 O), Ga at 1.92 Å (5 O)", "Bader_charge_e": 0.64}]}, "search": "18 relaxations at neighbouring places, 46 NEBs and 56 saddles, after pooling with another search in this cell", "hops": [{"hop": "the proton moves to another O", "saddles_on_the_way": 2, "H_moves_Å": [2.46], "film's_change": {"furthest_move": "Ga by 1.03 Å", "move_over_0.5_Å": "2 Ga and 1 O", "bonds_broken": "2 Ga–O", "bonds_made": "2 Ga–O"}, "saddle": {"its_unstable_mode_moves_most": "H", "hydrogen": [{"nearest_O_Å": 1.187, "next_O_Å": 1.24, "between_those_O_Å": 2.4, "nearest_O's_metals": "Ga at 1.84 Å (4 O), Ga at 1.89 Å (5 O)", "Bader_charge_e": 0.64}], "atoms_within_3.5_Å_of_the_moving_H_xyz": "H 0.00 0.00 0.00; O -0.44 1.07 0.25; O 0.38 -1.18 0.06; Ga 0.69 1.24 1.70; Ga -1.22 -2.01 -0.13; O 2.42 0.68 1.42; Ga 1.94 -2.06 0.61; Ga -0.93 2.70 -0.59; O -0.05 0.04 2.91; O -1.97 -1.47 -1.77; O -2.33 -1.83 1.29; O 2.97 -1.17 -0.81; Zn -3.04 0.14 -1.27; O -2.26 1.83 -1.67; O 1.07 3.20 0.09", "imaginary_wavenumber_cm⁻¹": 719}, "end": {"hydrogen_is": "a hydroxyl", "hydrogen": [{"nearest_O_Å": 0.966, "next_O_Å": 2.67, "between_those_O_Å": 3.33, "nearest_O's_metals": "Ga at 1.86 Å (4 O), Ga at 1.98 Å (5 O)", "Bader_charge_e": 0.58}]}, "end_over_the_start_eV": {"r²SCAN": 0.05, "HSE06": 0.06, "DD-PBE0": 0.05, "HISS": 0.04, "HSE06, relaxed": 0.06}, "barrier_eV": {"r²SCAN": 0.26, "HSE06": 0.28, "DD-PBE0": 0.3, "HISS": 0.31, "HSE06, relaxed": 0.27}, "barrier's_range_across_methods": {"eV": 0.04, "percent_of_their_mean": 15}, "repeats": [{"method": "Exact exchange with RPA correlation in our DFT code, on r²SCAN's orbitals, with a screening cutoff of 200 eV and at the same k-point and structures. The program warns of so coarse a mesh, but in one InGaZnO₄ cell a 2×2×2 one moved a level and two barriers by under 0.01 eV (about 1% of a barrier).", "barrier_eV": 0.35}], "zero-point_change_eV": -0.12, "other_saddles_that_slow_it": [{"over_r²SCAN's_highest_eV": {"r²SCAN": -0.09, "HSE06": -0.09, "DD-PBE0": -0.12, "HISS": -0.14}, "imaginary_wavenumber_cm⁻¹": 222, "zero-point_change_eV": -0.01, "prefactor_THz": {"100 °C": 12.0, "250 °C": 14.0, "400 °C": 16.0}}], "rates": {"100 °C": {"prefactor_THz": 590.0, "log10_of_the_rate_per_second": {"r²SCAN": 10.7, "HSE06": 10.4, "DD-PBE0": 10.4, "HISS": 10.4, "HSE06, relaxed": 10.5}, "range_in_decades": 0.2, "H's_rate_over_D's": 1.7}, "250 °C": {"prefactor_THz": 240.0, "log10_of_the_rate_per_second": {"r²SCAN": 11.4, "HSE06": 11.2, "DD-PBE0": 11.2, "HISS": 11.2, "HSE06, relaxed": 11.2}, "range_in_decades": 0.2, "H's_rate_over_D's": 1.6}, "400 °C": {"prefactor_THz": 150.0, "log10_of_the_rate_per_second": {"r²SCAN": 11.7, "HSE06": 11.6, "DD-PBE0": 11.6, "HISS": 11.6, "HSE06, relaxed": 11.6}, "range_in_decades": 0.1, "H's_rate_over_D's": 1.5}}, "notes": ["Its rates, and H's over D's (in r²SCAN), count the other saddle given too, while the barrier and the prefactor beside them are those of r²SCAN's highest alone. A height over it is from single points at both saddles, as the search left them, with spin tested only at a narrow gap. Relaxed HSE06 takes HSE06's."]}, {"hop": "the proton moves to another O", "saddles_on_the_way": 3, "H_moves_Å": [2.69], "film's_change": {"furthest_move": "Zn by 1.69 Å", "move_over_0.5_Å": "2 Zn, 2 Ga and 1 O", "bonds_broken": "2 Ga–O and 2 Zn–O", "bonds_made": "2 Ga–O and 3 Zn–O"}, "saddle": {"its_unstable_mode_moves_most": "H", "hydrogen": [{"nearest_O_Å": 1.116, "next_O_Å": 1.37, "between_those_O_Å": 2.45, "nearest_O's_metals": "Ga at 1.91 Å (4 O), Zn at 1.97 Å (3 O), Zn at 2.12 Å (4 O)", "Bader_charge_e": 0.63}], "atoms_within_3.5_Å_of_the_moving_H_xyz": "H 0.00 0.00 0.00; O -0.46 -0.86 -0.55; O 0.25 0.93 0.97; Ga -0.17 -2.08 0.89; Zn -2.26 0.21 -0.19; O 1.46 -1.46 1.40; O -1.58 1.86 -0.71; Ga 1.44 0.30 2.20; Ga -0.06 2.66 0.35; Zn -0.45 -0.85 -2.52; O 1.98 1.76 -1.81; O -1.39 -2.03 2.21; O -2.24 -0.02 -2.58", "imaginary_wavenumber_cm⁻¹": 279}, "end": {"hydrogen_is": "a hydroxyl", "hydrogen": [{"nearest_O_Å": 0.968, "next_O_Å": 2.85, "between_those_O_Å": 3.51, "nearest_O's_metals": "Ga at 1.91 Å (4 O), Zn at 2.14 Å (4 O), Zn at 2.15 Å (4 O)", "Bader_charge_e": 0.6}]}, "end_over_the_start_eV": {"r²SCAN": 0.22, "HSE06": 0.25, "DD-PBE0": 0.26, "HISS": 0.31, "HSE06, relaxed": 0.25}, "barrier_eV": {"r²SCAN": 0.54, "HSE06": 0.56, "DD-PBE0": 0.58, "HISS": 0.62, "HSE06, relaxed": 0.55}, "barrier's_range_across_methods": {"eV": 0.08, "percent_of_their_mean": 14}, "zero-point_change_eV": -0.08, "other_saddles_that_slow_it": [{"over_r²SCAN's_highest_eV": {"r²SCAN": -0.02, "HSE06": 0.01, "DD-PBE0": 0.02, "HISS": 0.04}, "imaginary_wavenumber_cm⁻¹": 66, "zero-point_change_eV": -0.02, "prefactor_THz": {"100 °C": 9.9, "250 °C": 11.0, "400 °C": 11.0}}], "rates": {"100 °C": {"prefactor_THz": 40.0, "log10_of_the_rate_per_second": {"r²SCAN": 5.8, "HSE06": 5.2, "DD-PBE0": 4.8, "HISS": 4.0, "HSE06, relaxed": 5.3}, "range_in_decades": 1.8, "H's_rate_over_D's": 1.3}, "250 °C": {"prefactor_THz": 20.0, "log10_of_the_rate_per_second": {"r²SCAN": 7.7, "HSE06": 7.4, "DD-PBE0": 7.1, "HISS": 6.6, "HSE06, relaxed": 7.4}, "range_in_decades": 1.2, "H's_rate_over_D's": 1.3}, "400 °C": {"prefactor_THz": 14.0, "log10_of_the_rate_per_second": {"r²SCAN": 8.8, "HSE06": 8.6, "DD-PBE0": 8.4, "HISS": 7.9, "HSE06, relaxed": 8.6}, "range_in_decades": 0.9, "H's_rate_over_D's": 1.3}}, "notes": ["Its rates, and H's over D's (in r²SCAN), count the other saddle given too, while the barrier and the prefactor beside them are those of r²SCAN's highest alone. A height over it is from single points at both saddles, as the search left them, with spin tested only at a narrow gap. Relaxed HSE06 takes HSE06's."]}, {"hop": "the proton moves to another O", "saddles_on_the_way": 2, "H_moves_Å": [2.27], "film's_change": {"furthest_move": "Ga by 1.11 Å", "move_over_0.5_Å": "2 Ga, 1 Zn and 1 O", "bonds_broken": "3 Ga–O and 1 Zn–O", "bonds_made": "2 Ga–O and 1 Zn–O"}, "saddle": {"its_unstable_mode_moves_most": "O", "hydrogen": [{"nearest_O_Å": 1.101, "next_O_Å": 1.41, "between_those_O_Å": 2.5, "nearest_O's_metals": "Ga at 1.90 Å (4 O), Ga at 1.94 Å (4 O)", "Bader_charge_e": 0.63}], "moving_O's_metals": "Ga at 1.80 Å (4 O), Ga at 1.85 Å (5 O)", "atoms_within_3.5_Å_of_the_moving_O_xyz": "O 0.00 0.00 0.00; H 0.27 -0.46 -1.30; Ga -1.71 -0.58 0.05; Ga 1.43 -0.81 0.86; O 0.50 -0.99 -2.24; O 2.51 0.07 -0.71; O -1.46 -2.37 -0.53; Ga -0.16 2.45 1.63; O 1.64 1.97 1.46; O -2.56 0.03 -1.52; O -1.57 2.54 0.46; O 1.72 -2.49 0.11; O 0.96 -1.12 2.64; O -2.82 -0.53 1.45; Ga 2.81 1.71 0.04; O -0.78 1.32 2.99; Ga -0.33 -2.72 -1.95; Ga 2.29 -0.44 -2.53", "imaginary_wavenumber_cm⁻¹": 146}, "end": {"hydrogen_is": "a hydroxyl", "hydrogen": [{"nearest_O_Å": 0.985, "next_O_Å": 1.91, "between_those_O_Å": 2.86, "nearest_O's_metals": "Ga at 1.94 Å (5 O), Ga at 1.97 Å (4 O)", "Bader_charge_e": 0.62}]}, "end_over_the_start_eV": {"r²SCAN": 0.5, "HSE06": 0.5, "DD-PBE0": 0.51, "HISS": 0.49, "HSE06, relaxed": 0.49}, "barrier_eV": {"r²SCAN": 0.67, "HSE06": 0.69, "DD-PBE0": 0.73, "HISS": 0.76, "HSE06, relaxed": 0.68}, "barrier's_range_across_methods": {"eV": 0.09, "percent_of_their_mean": 13}, "zero-point_change_eV": -0.09, "rates": {"100 °C": {"prefactor_THz": 180.0, "log10_of_the_rate_per_second": {"r²SCAN": 5.2, "HSE06": 5.0, "DD-PBE0": 4.4, "HISS": 4.0, "HSE06, relaxed": 5.1}, "range_in_decades": 1.2, "H's_rate_over_D's": 1.8}, "250 °C": {"prefactor_THz": 95.0, "log10_of_the_rate_per_second": {"r²SCAN": 7.6, "HSE06": 7.3, "DD-PBE0": 7.0, "HISS": 6.7, "HSE06, relaxed": 7.4}, "range_in_decades": 0.9, "H's_rate_over_D's": 1.5}, "400 °C": {"prefactor_THz": 67.0, "log10_of_the_rate_per_second": {"r²SCAN": 8.8, "HSE06": 8.7, "DD-PBE0": 8.4, "HISS": 8.2, "HSE06, relaxed": 8.7}, "range_in_decades": 0.7, "H's_rate_over_D's": 1.4}}}, {"hop": "the proton moves to another O", "saddles_on_the_way": 2, "H_moves_Å": [3.03], "film's_change": {"furthest_move": "Ga by 1.10 Å", "move_over_0.5_Å": "1 Ga, 1 Zn and 1 O", "bonds_broken": "2 Ga–O", "bonds_made": "2 Ga–O and 2 Zn–O"}, "saddle": {"its_unstable_mode_moves_most": "H", "hydrogen": [{"nearest_O_Å": 0.98, "next_O_Å": 1.81, "between_those_O_Å": 2.51, "nearest_O's_metals": "Ga at 1.87 Å (4 O), Ga at 1.97 Å (5 O)", "Bader_charge_e": 0.58}], "atoms_within_3.5_Å_of_the_moving_H_xyz": "H 0.00 0.00 0.00; O -0.85 -0.38 0.31; O 0.46 1.74 0.08; Ga -1.59 1.30 -0.41; Ga 0.06 -1.33 1.63; Ga 1.60 1.41 -1.29; O 0.61 0.38 -2.51; O 1.87 -1.03 1.55; O 0.02 -2.92 0.61; O 3.00 0.18 -1.06; O -2.86 0.27 -1.40; Ga 2.98 -1.27 0.08; O -0.33 1.05 3.09; O -2.40 2.10 1.05; O -1.42 2.40 -1.91; Zn 1.18 2.94 1.36", "imaginary_wavenumber_cm⁻¹": 515}, "end": {"hydrogen_is": "a hydroxyl", "hydrogen": [{"nearest_O_Å": 1.011, "next_O_Å": 1.54, "between_those_O_Å": 2.53, "nearest_O's_metals": "Ga at 1.81 Å (4 O), Zn at 1.88 Å (4 O)", "Bader_charge_e": 0.64}]}, "end_over_the_start_eV": {"r²SCAN": -0.15, "HSE06": -0.23, "DD-PBE0": -0.31, "HISS": -0.39, "HSE06, relaxed": -0.23}, "barrier_eV": {"r²SCAN": 0.72, "HSE06": 0.69, "DD-PBE0": 0.66, "HISS": 0.63, "HSE06, relaxed": 0.69}, "barrier's_range_across_methods": {"eV": 0.08, "percent_of_their_mean": 12}, "zero-point_change_eV": 0.01, "rates": {"100 °C": {"prefactor_THz": 9.7, "log10_of_the_rate_per_second": {"r²SCAN": 3.3, "HSE06": 3.7, "DD-PBE0": 4.1, "HISS": 4.4, "HSE06, relaxed": 3.7}, "range_in_decades": 1.1, "H's_rate_over_D's": 1.3}, "250 °C": {"prefactor_THz": 12.0, "log10_of_the_rate_per_second": {"r²SCAN": 6.2, "HSE06": 6.4, "DD-PBE0": 6.7, "HISS": 7.0, "HSE06, relaxed": 6.5}, "range_in_decades": 0.8, "H's_rate_over_D's": 1.3}, "400 °C": {"prefactor_THz": 13.0, "log10_of_the_rate_per_second": {"r²SCAN": 7.7, "HSE06": 8.0, "DD-PBE0": 8.2, "HISS": 8.4, "HSE06, relaxed": 8.0}, "range_in_decades": 0.6, "H's_rate_over_D's": 1.3}}}], "notes": ["1 of the lowest hops didn't hold at the full cutoff."]}, {"charge": "−1", "start": {"hydrogen_is": "H on metal", "hydrogen": [{"nearest_O_Å": 2.373, "its_metals": "Ga at 1.55 Å (3 O)", "Bader_charge_e": -0.42}]}, "search": "22 relaxations at neighbouring places, 20 NEBs and 25 saddles", "ionising": "It can give electrons to the conduction band, as it becomes a hydroxyl. In r²SCAN the lowest such way found has its top 1.46 eV over the start. That is only an upper bound, and has no rate, since the band lies well over its true edge at this k-point.", "hops": [{"hop": "H moves among the metals", "saddles_on_the_way": 2, "at_the_highest": "a rearrangement on the way", "H_moves_Å": [2.14], "film's_change": {"furthest_move": "Ga by 1.28 Å", "move_over_0.5_Å": "1 Ga and 2 O", "bonds_made": "2 Ga–O"}, "saddle": {"its_unstable_mode_moves_most": "Ga", "hydrogen": [{"nearest_O_Å": 2.308, "its_metals": "Ga at 1.76 Å (4 O), Ga at 1.99 Å (4 O)", "Bader_charge_e": -0.51}], "atoms_within_3.5_Å_of_the_moving_H_xyz": "H 0.00 0.00 0.00; Ga 0.96 -1.29 -0.71; Ga 1.15 1.61 -0.24; O 2.03 0.24 -1.07; O -0.01 -2.40 0.62; O -1.65 0.45 -1.79; O 1.21 1.75 1.62; O -0.19 2.82 -0.64; Ga -1.45 -1.92 1.65; O 0.34 -1.58 -2.48; O -2.74 -0.78 0.93; Ga -1.84 2.17 -1.06; Ga -0.38 -0.02 -3.06; Ga -2.94 -0.58 -0.93; O -0.47 -1.12 2.99; Zn 1.33 -1.97 2.44", "imaginary_wavenumber_cm⁻¹": 94}, "end": {"hydrogen_is": "H on metal", "hydrogen": [{"nearest_O_Å": 2.393, "its_metals": "Zn at 1.73 Å (4 O), Ga at 1.76 Å (4 O)", "Bader_charge_e": -0.45}]}, "end_over_the_start_eV": {"r²SCAN": 0.43, "HSE06": 0.45, "DD-PBE0": 0.5, "HISS": 0.62, "HSE06, relaxed": 0.45}, "barrier_eV": {"r²SCAN": 0.73, "HSE06": 0.73, "DD-PBE0": 0.75, "HISS": 0.83, "HSE06, relaxed": 0.73}, "barrier's_range_across_methods": {"eV": 0.11, "percent_of_their_mean": 14}, "repeats": [{"method": "Exact exchange with RPA correlation in our DFT code, on r²SCAN's orbitals, with a screening cutoff of 200 eV and at the same k-point and structures. The program warns of so coarse a mesh, but in one InGaZnO₄ cell a 2×2×2 one moved a level and two barriers by under 0.01 eV (about 1% of a barrier).", "barrier_eV": 0.78}], "zero-point_change_eV": -0.04, "rates": {"100 °C": {"prefactor_THz": 9.9, "log10_of_the_rate_per_second": {"r²SCAN": 3.2, "HSE06": 3.1, "DD-PBE0": 2.8, "HISS": 1.7, "HSE06, relaxed": 3.1}, "range_in_decades": 1.4, "H's_rate_over_D's": 1.3}, "250 °C": {"prefactor_THz": 7.4, "log10_of_the_rate_per_second": {"r²SCAN": 5.9, "HSE06": 5.8, "DD-PBE0": 5.6, "HISS": 4.8, "HSE06, relaxed": 5.8}, "range_in_decades": 1.0, "H's_rate_over_D's": 1.2}, "400 °C": {"prefactor_THz": 6.4, "log10_of_the_rate_per_second": {"r²SCAN": 7.4, "HSE06": 7.3, "DD-PBE0": 7.2, "HISS": 6.6, "HSE06, relaxed": 7.3}, "range_in_decades": 0.8, "H's_rate_over_D's": 1.1}}}, {"hop": "H moves among the metals", "saddles_on_the_way": 2, "at_the_highest": "a rearrangement on the way", "H_moves_Å": [2.05], "film's_change": {"furthest_move": "Ga by 1.23 Å", "move_over_0.5_Å": "1 Ga and 3 O", "bonds_broken": "1 Ga–O", "bonds_made": "4 Ga–O"}, "saddle": {"its_unstable_mode_moves_most": "H", "hydrogen": [{"nearest_O_Å": 2.354, "its_metals": "Ga at 1.68 Å (4 O), Ga at 2.19 Å (4 O)", "Bader_charge_e": -0.49}], "atoms_within_3.5_Å_of_the_moving_H_xyz": "H 0.00 0.00 0.00; Ga -0.25 0.88 -1.41; Ga -1.51 0.86 1.34; O -1.66 1.63 -0.35; O -1.29 -2.09 0.16; O 0.01 -0.80 -2.38; O 1.39 1.78 -1.34; O -0.09 0.51 2.58; O 2.57 0.48 0.97; Ga -1.41 -1.76 -1.69; Ga 1.48 1.38 2.07; Ga 2.88 0.77 -0.86; Ga 0.07 -3.07 0.91; O 0.77 2.87 1.31; O 1.01 -2.24 2.26; O -2.75 -0.40 1.88", "imaginary_wavenumber_cm⁻¹": 75}, "end": {"hydrogen_is": "H on metal", "hydrogen": [{"nearest_O_Å": 2.265, "its_metals": "Ga at 1.57 Å (3 O), Ga at 2.01 Å (4 O)", "Bader_charge_e": -0.43}]}, "end_over_the_start_eV": {"r²SCAN": 0.53, "HSE06": 0.56, "DD-PBE0": 0.62, "HISS": 0.77, "HSE06, relaxed": 0.56}, "barrier_eV": {"r²SCAN": 0.77, "HSE06": 0.8, "DD-PBE0": 0.84, "HISS": 1.0, "HSE06, relaxed": 0.8}, "barrier's_range_across_methods": {"eV": 0.23, "percent_of_their_mean": 28}, "zero-point_change_eV": -0.06, "rates": {"100 °C": {"prefactor_THz": 22.0, "log10_of_the_rate_per_second": {"r²SCAN": 3.0, "HSE06": 2.6, "DD-PBE0": 1.9, "HISS": -0.2, "HSE06, relaxed": 2.5}, "range_in_decades": 3.2, "H's_rate_over_D's": 1.2}, "250 °C": {"prefactor_THz": 15.0, "log10_of_the_rate_per_second": {"r²SCAN": 5.8, "HSE06": 5.5, "DD-PBE0": 5.0, "HISS": 3.5, "HSE06, relaxed": 5.5}, "range_in_decades": 2.3, "H's_rate_over_D's": 1.2}, "400 °C": {"prefactor_THz": 12.0, "log10_of_the_rate_per_second": {"r²SCAN": 7.3, "HSE06": 7.1, "DD-PBE0": 6.8, "HISS": 5.6, "HSE06, relaxed": 7.1}, "range_in_decades": 1.8, "H's_rate_over_D's": 1.1}}}]}], "note_on_the_runs": "A run of rough relaxations has up to four, with the time of all and the steps of the longest.", "run_times": ["rough r²SCAN relaxations of a search, in our DFT code, 12 runs (169 atoms): 365 to 2,535 s each on 4 vCPUs (AMD EPYC, Intel Xeon).", "rough r²SCAN bands, with their saddles and descents, in our DFT code, 66 runs (169 atoms): 208 to 9,054 s each on 4 vCPUs (AMD EPYC, Intel Xeon).", "a rough r²SCAN saddle and its descents, in our DFT code, 3 runs (169 atoms): 550 to 1,471 s each on 4 vCPUs (Intel Xeon).", "r²SCAN saddle search and single point, in our DFT code, 7 runs (169 atoms): 368 to 1,502 s each on 8 vCPUs (AMD EPYC 9755, Intel Xeon).", "single points in HSE06, DD-PBE0, HISS, with the search for lower states, in our DFT code, 13 runs (169 atoms): 38 to 115 s each on one H100.", "HSE06 saddle search and single point, in our DFT code, 6 runs (169 atoms): 28 to 70 s each on one H100.", "r²SCAN relaxation and single point, in our DFT code, 7 runs (169 atoms): 194 to 1,435 s each on 8 vCPUs (AMD EPYC, Intel Xeon).", "HSE06 relaxation and single point, in our DFT code, 7 runs (169 atoms): 20 to 37 s each on one H100.", "the whole cell's rough r²SCAN force constants, by finite differences, in our DFT code, 11 runs (169 atoms): 167 to 282 s each on one H100.", "single point with r²SCAN, then the RPA, in our DFT code, 4 runs (169 atoms): 84 to 110 s each on one H100.", "single points in r²SCAN, HSE06, DD-PBE0, HISS, with the search for lower states, in our DFT code, 4 runs (169 atoms): 41 to 60 s each on one H100."]}